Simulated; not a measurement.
{"material": "amorphous Hf₉₃Zr₇ oxide", "nominal_atomic_percent": {"Hf": 31.0, "O": 66.67, "Zr": 2.33}, "how_its_cells_were_made": "The learned potential PET-MAD-S 1.6 cooled 6 melts of about 100 atoms (starting temperature 4200 to 4500 K) at 93 to 290 K/ps, with its pressure corrected to DFT's, to 45% of their starting temperature, and then to 300 K in a few ps. VASP, in r²SCAN+rVV10 without spin, then relaxed each glass's atoms and volume at 0 K. Springs kept the hot anions from pairing. So fast a quench leaves more disorder than a real glass has, and the composition may really crystallise or unmix.", "cell": "Number 6 of 6. One cell's values scatter about the glass's.", "atoms_in_the_cell": {"Hf": 31, "O": 66, "Zr": 2}, "structure": {"method": "A learned potential's quench, last relaxed in r²SCAN+rVV10 by our DFT code.", "cubic_cell_side_angstrom": 10.595, "positions_angstrom": {"Hf": [[5.88, 10.04, 3.4], [2.66, 6.73, 4.61], [10.58, 4.83, 8.39], [8.0, 6.77, 3.11], [8.93, 1.5, 8.67], [1.05, 3.05, 4.78], [1.66, 4.75, 1.94], [1.06, 1.92, 0.23], [6.27, 9.76, 7.43], [4.18, 1.33, 5.66], [9.35, 9.97, 1.41], [4.35, 4.16, 0.14], [8.52, 7.39, 7.17], [8.34, 1.22, 5.48], [1.3, 1.47, 7.52], [0.35, 9.04, 8.61], [7.73, 4.57, 0.5], [3.2, 4.56, 7.57], [9.37, 2.86, 2.61], [9.64, 6.91, 0.29], [5.47, 6.71, 6.03], [2.44, 9.49, 2.16], [2.68, 6.94, 10.21], [4.33, 1.39, 8.83], [3.08, 8.67, 6.92], [8.57, 4.51, 5.47], [4.82, 7.19, 2.21], [6.69, 1.09, 0.51], [6.05, 6.96, 9.36], [5.76, 4.21, 3.76], [6.37, 3.76, 7.96]], "O": [[6.41, 5.59, 2.19], [8.09, 3.22, 6.94], [0.51, 9.5, 2.92], [1.66, 5.18, 3.95], [4.96, 7.98, 7.78], [7.71, 2.77, 1.48], [8.72, 10.16, 4.51], [9.55, 5.59, 6.81], [2.52, 3.36, 0.57], [9.14, 7.99, 2.07], [2.06, 7.91, 8.51], [2.37, 0.78, 1.4], [8.45, 0.42, 10.34], [5.67, 1.96, 7.25], [1.64, 10.09, 7.32], [4.58, 5.9, 4.11], [10.1, 8.87, 10.51], [7.92, 0.35, 7.35], [1.79, 5.24, 8.99], [4.44, 3.46, 8.85], [2.39, 1.35, 9.33], [5.84, 0.07, 9.37], [1.56, 8.21, 5.4], [6.93, 5.92, 7.64], [7.43, 10.21, 1.9], [8.96, 5.33, 1.97], [2.09, 2.93, 3.1], [10.19, 1.21, 1.55], [1.24, 3.92, 6.72], [5.08, 4.63, 6.53], [0.16, 3.57, 1.31], [6.16, 0.3, 5.29], [0.07, 0.42, 9.12], [10.0, 1.54, 6.74], [9.86, 8.88, 6.88], [4.8, 2.02, 0.2], [10.0, 1.83, 4.22], [6.16, 4.86, 9.92], [6.94, 8.19, 6.11], [4.1, 5.84, 9.12], [4.25, 8.23, 5.25], [7.61, 6.76, 0.11], [4.78, 7.51, 0.22], [9.28, 4.92, 9.93], [3.8, 0.31, 3.85], [3.21, 2.38, 7.2], [0.95, 6.27, 0.74], [4.49, 2.84, 4.42], [9.19, 7.23, 4.75], [1.95, 1.42, 5.46], [2.83, 7.54, 2.82], [4.52, 9.22, 2.14], [6.43, 8.01, 3.24], [4.22, 10.4, 7.21], [7.55, 3.0, 4.29], [7.41, 8.4, 8.59], [3.22, 6.33, 6.54], [0.05, 2.84, 9.03], [7.07, 5.63, 4.8], [7.39, 2.67, 9.51], [5.73, 1.18, 2.39], [9.96, 4.25, 4.14], [2.24, 8.75, 0.39], [10.03, 7.06, 8.8], [3.42, 5.66, 1.23], [4.86, 3.68, 2.06]], "Zr": [[10.27, 8.9, 4.72], [3.8, 1.9, 2.4]]}}, "density": {"method": "The volume that VASP's r²SCAN+rVV10 gave after the learned potential's quench.", "known_error": "It was 4% from the measured density (root mean square) in 45 oxide glasses and dense films.", "g_per_cm3": 9.45}, "thermal_conductivity": {"method": "Calculated by the harmonic theory of Allen and Feldman, in r²SCAN+rVV10 without spin, by our plane-wave PAW DFT code. That relaxed the cell's atoms again at its volume, to 0.003 eV/Å, and found its force constants by perturbation theory, at 500 eV and Γ. They were interpolated to 4×4×4 wavevectors, with the long-ranged forces of the Born charges. A mode's diffusivity sums its couplings to the others by the heat flux, and we gave that sum's delta function a Gaussian's standard deviation of 1.2 meV, which is four spacings of the lower half of the modes. The modes have Bose–Einstein statistics, and the structure is frozen at every temperature. Anharmonicity, the long free paths of sound waves, any electrons' heat and a film's interfaces are left out.", "known_error": "It usually reads low, and it failed its check on films. For about 55 bulk oxide glasses at room temperature, it gave a median 0.8 of the measured value, and 0.65 to 1.1 for eight in ten. About a quarter of those were measured as diffusivities, which we multiplied by our own heat capacities. For 19 oxide and nitride films the median was 0.8 too, but that range was 0.5 to 1.6, and it predicted the changes between one laboratory's films no better than assuming none. In–Zn and In–Ga–Zn oxides read 0.45 to 0.75, and no oxide of Hf or Zr could be checked. Other temperatures are nearly unchecked, and the cold values can be much lower still, as Si₃N₄'s was at 100 K.", "cautions": ["Some of these results are doubtful; see the notes after them."], "at_300_k_w_per_m_k": 0.907, "along_x_y_and_z_at_300_k_w_per_m_k": [0.929, 0.892, 0.9], "by_temperature_w_per_m_k": {"100 K": 0.436, "150 K": 0.606, "200 K": 0.739, "250 K": 0.836, "300 K": 0.907, "400 K": 0.996, "500 K": 1.05, "600 K": 1.08}, "notes_on_the_results": {"cautions": ["In this cell, some interpolated modes away from Γ are imaginary, and are left out."]}}, "dielectric_response": {"method": "Perturbation theory in r²SCAN+rVV10 by our DFT code, on a shifted 2×2×2 mesh, with the ions' part from the harmonic modes at Γ. One soft mode can dominate that part in a cell.", "known_error": "These weren't themselves checked against measurements. In 356 oxide cells both constants were a median 2% above those of a method in VASP, whose static constant erred by about 25% against measured oxides. That one was 1.6 to 1.8 times too high for five of nine films with much La or Zr, and only 0.4 to 0.6 of the four highest measured constants, those of Nb₂O₅, SrTa₂O₆, LaLuO₃ and a bismuth borate.", "electronic_dielectric_constant": 4.51, "static_dielectric_constant": 19.8, "mean_born_charges_e": {"Hf": 5.0, "O": -2.51, "Zr": 5.2}}, "notes_on_the_results": {"remarks": ["1 of the 6 melts showed Bragg peaks at first, and ended amorphous only when cooled again, faster."]}, "run_times": ["r²SCAN+rVV10 relaxation, perturbation theory with a field and Allen–Feldman sums in our DFT code (99 atoms): 810 s on 16 vCPUs (AMD EPYC)."]}